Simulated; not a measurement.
{"formula": "Rb3Tl3CoF8", "space_group": "R-3m", "property": "relaxed structure and formation energy", "method": {"name": "r²SCAN+U (U = 2.3 eV on Co)", "program": "our DFT code", "known_error": "On oxides and halides with a U in our tests, it missed measured formation enthalpies by 0.03 eV per atom and volumes by 1% on average. Its competing phases and elements may have used any of our builds. Put on one zero, their energies agreed within 0.13 meV per atom in nine of ten, but about one magnetic run in fifty ended in another state."}, "notes": ["A learned potential took the relaxation's first steps, and DFT finished it. No distortion of lower symmetry was looked for, except any that an order of spins or orbitals brings, so the crystal may be unstable against one.", "The values with spin–orbit coupling rest on a further run, with no atom moved and the spins started along c. All the others leave it out. In our tests on six compounds, our DFT code and VASP differed by 0.01 eV per atom on average in the coupling's effect on the formation energy.", "The hull is built from a list of measured and predicted phases of these elements, in the same method. Most of those were relaxed by a learned potential and then loosely by DFT, which in a few left the potential's cell as it was.", "The energies of the metals with a U, and of O₂, F₂ and Cl₂, each have a shift that is fitted to measured formation enthalpies.", "In our tests on fluorides of Cr and Co, the method favoured the metal's higher valence by about 0.2 eV per metal atom, which bears on the energy above the hull.", "A label such as F1 counts that element's sites, in the structure's order.", "The formation energy is relative to bcc Rb, hcp Tl, Co's fitted energy and F₂'s fitted energy.", "Our list of phases has no other structure of this formula, so none was compared.", "In our tests on five chlorides and bromides, the gap in r²SCAN with a U was up to 1.5 eV too narrow. We have tested no fluoride, whose gap may be several eV too narrow.", "With spin–orbit coupling a gap in r²SCAN+U is usually too narrow, so it needn't be nearer the real one than the gap without.", "r²SCAN+U can choose the wrong magnetic order, or give one to a crystal that really has none."], "caution": "Some of these results are doubtful; see the notes after them.", "structure": {"cell": {"a": 7.734, "c": 18.827}, "sites": [["Rb", "9d", 0.5, 0, 0.5], ["Tl", "9e", 0.5, 0, 0], ["Co", "3b", 0, 0, 0.5], ["F", "6c", 0, 0, 0.2503], ["F", "18h", 0.1275, 0.8725, 0.5639]], "relaxed_in": "r²SCAN+U (U = 2.3 eV on Co)", "before_relaxation": {"source": "a calculated one from the Alexandria database", "space_group": "R-3m", "cell": {"a": 7.845, "c": 19.174}, "sites": [["Rb", "9d", 0.5, 0, 0.5], ["Tl", "9e", 0.5, 0, 0], ["Co", "3b", 0, 0, 0.5], ["F", "6c", 0, 0, 0.2501], ["F", "18h", 0.1274, 0.8726, 0.5639]]}}, "values": {"formation_energy_eV_per_atom": -2.358, "energy_above_hull_meV_per_atom": 71, "band_gap_eV": 3.0, "gap_is_direct": false, "least_direct_gap_eV": 3.06, "density_g_per_cm3": 5.52, "volume_Å3_per_atom": 21.68, "magnetic_order": "ferromagnetic", "kind_of_order_is_decided_in_this_method": false, "net_moment_μB_per_formula_unit": 3.0, "formation_energy_with_spin_orbit_eV_per_atom": -2.32, "band_gap_with_spin_orbit_eV": 2.85, "dimensions_of_bonding": 3, "is_polar": false, "nearest_neighbours_Å": {"Co–F": 2.09, "Rb–F": 2.73, "Tl–F": 2.73}, "neighbours": {"Rb": "6 F (2 at 2.73 and 4 at 2.81 Å)", "Tl": "6 F (2 at 2.73 and 4 at 2.80 Å)", "Co": "6 F at 2.09 Å [CoF₆ octahedron]", "F1": "3 Tl at 2.73 Å and 3 Rb at 2.73 Å", "F2": "1 Co at 2.09 Å, 2 Tl at 2.80 Å and 2 Rb at 2.81 Å"}, "shortest_distances_of_other_pairs_Å": {"Rb–Tl": 3.85, "Tl–Co": 3.85, "Rb–Rb": 3.87, "Rb–Co": 3.87, "Tl–Tl": 3.87}, "lowest_mixture_of_other_formulas": [{"formula": "Rb2CoF4", "space_group": "I4/mmm", "share_of_atoms": 0.467, "formation_energy_eV_per_atom": -2.758, "structure_is_from": "the Materials Project"}, {"formula": "TlF", "space_group": "Pbcm", "share_of_atoms": 0.4, "formation_energy_eV_per_atom": -1.893, "structure_is_from": "the Materials Project"}, {"formula": "RbF", "space_group": "Fm-3m", "share_of_atoms": 0.133, "formation_energy_eV_per_atom": -2.881, "structure_is_from": "the Materials Project"}], "energy_above_that_mixture_meV_per_atom": 71}, "notes_on_the_results": {"notes": ["Another state ties with parallel spins, which are shown by convention.", "Through its 6 F, Tl shares edges with 4 Tl and 2 Co. Through its 6 F, Co shares edges with 6 Tl. That count leaves out Rb.", "The magnetic order is undecided, since the lowest states are too close to rank with confidence. The spins lie 7.7 Å or more apart and hardly couple, so they would be paramagnetic at all but the lowest temperatures.", "The gap depends on the order: in r²SCAN+U and on the same k-points, another state, with opposed spins and no net moment, has a gap that is 0.09 eV wider.", "Occupations of the d shells' natural orbitals, out of 1 for each spin, with U = 2.3 eV on Co: Co, majority 1.00 × 5 and minority 1.00 × 2, 0.08 × 2, 0.03.", "The electrons with a U may settle in several states, and this is the lowest that a search found in this cell.", "The band gap is indirect, from the zone-boundary point k = (0.5, 0, 0.5) to the zone-boundary point k = (0, 0.5, 1). Both edges of the gap belong to the minority spin. The least direct gap within one spin lies at the zone-boundary point k = (0.5, 0, 0.5). Here k is in the reciprocal axes of the conventional cell."]}, "run_times": {"relaxation_and_ground_state": ["The learned potential PET-OMat, first guess at the structure, which DFT may not use (15 atoms): 9 s on 4 vCPUs (Intel Xeon).", "Our DFT code, r²SCAN+U single point, 10 runs: from 8 s (15 atoms, 3×3×3 k-mesh, light settings) to 36 s (15 atoms, 5×5×5 k-mesh, spin-polarised) on 4 vCPUs (Intel Xeon), summing to 2.8 min.", "Our DFT code, r²SCAN+U single point, 4 runs (spin-polarised): from 10 s (30 atoms, 16 k-points, light settings) to 19 s (30 atoms, 64 k-points) on 16 vCPUs (Intel Xeon), summing to 56 s.", "Our DFT code, r²SCAN+U search for the lowest filling of the orbitals, 2 runs (15 atoms, 2×2×2 k-mesh, spin-polarised, light settings): 30 to 52 s each on 4 vCPUs (Intel Xeon).", "Our DFT code, r²SCAN+U relaxation (15 atoms, 3×3×3 k-mesh, spin-polarised, 5 steps): 16 s on 16 vCPUs (Intel Xeon).", "Our DFT code, r²SCAN+U single point with band energies, 3 runs (15 atoms, 128 k-points, spin-polarised): from 18 s (bands at 39 k-points) to 24 s (bands at 40 k-points) on 16 vCPUs (Intel Xeon), summing to 60 s.", "Our DFT code, r²SCAN+U single point with band energies (15 atoms, 3×3×3 k-mesh, bands at 11 k-points, spin-polarised): 22 s on 4 vCPUs (Intel Xeon).", "Our DFT code, r²SCAN+U+SOC single point with band energies, 2 runs (15 atoms, 3×3×3 k-mesh): 13 s (with a search for the band edges over many further k-points) and 17 s (bands at 11 k-points) on 16 vCPUs (Intel Xeon).", "Together these used 62 vCPU-minutes."]}}